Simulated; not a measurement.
{"series": "Core levels after adsorption of GaMe3 on Ru(0001)", "what_changes": "how the surface is ended", "about": "These values are gathered from the members' own records, and the series may have further members that aren't given here. A pair of members is compared in the methods that have both. The methods disagree on it if two put it in opposite orders, each by more than any stated margin, and it's otherwise too close to tell if one is within that margin. Signs are counted likewise. A percentage is null where the mean size is within the margin. Agreement between methods doesn't show that they're right.", "quantities": [{"quantity": "Ga 2p3/2 binding energy from the Fermi level, in eV", "methods_and_checks": ["Plane-wave PAW DFT in VASP 6.6.1, as the difference of total energies with and without a core hole, corrected on a surface for the hole's periodic images. Each functional takes the same structure, which r²SCAN+rVV10 in our DFT code relaxed, mostly from a learned potential's proposal. Each element's binding energies are tied to one measured line, so the functionals' agreement on their size shows little, and it's their changes between members that test them. The runs have a frozen core, and on our test molecules r²SCAN's 2p shifts of Al, Si, P and S were on average 6 to 7% larger than all-electron PySCF's, by up to 0.6 eV, and some metals' were off by as large a share or more. A small shift whose initial- and final-state parts nearly cancel can be off by a larger one. A member with unlike atoms of an element gives the sort that its note names. Unless the quantity names an element, that atom can be of another element from one member to the next, as the one that binds comes first. Outside metals each face has its own zero, its vacuum level, so a change of binding energy between faces includes that of their potentials, and spectra wouldn't show it as it stands. Members can differ in their site and coverage, and their own records have the known errors."], "members": [{"member": "bare Ru(0001)", "note": "2p3/2 of Ga in GaMe3, bonded to 3 C, and to 3 Ru of the surface; its sort is unchecked against measurements", "r²SCAN": 1116.2, "RPBE": 1116.15, "PBEsol": 1116.12}, {"member": "Ru(0001), with a quarter layer of O in hcp hollows (2×2)", "note": "2p3/2 of Ga in GaMe3, bonded to 3 C, and to O of the surface; its sort is unchecked against measurements", "r²SCAN": 1115.96, "RPBE": 1115.93, "PBEsol": 1115.83}], "agreement": {"margin": 0.1, "all methods": {"on_each_member's_sign": {"agree": 2, "disagree": 0}, "on_each_pair's_order": {"agree": 1, "disagree": 0}}, "RPBE against r²SCAN": {"on_each_member's_sign": {"agree": 2, "disagree": 0}, "on_each_pair's_order": {"agree": 1, "disagree": 0}, "mean_difference": -0.04, "mean_absolute_difference_as_percent_of_the_mean_size": 0.0, "mean_absolute_difference_in_changes_between_members_as_percent_of_their_mean_size": 8.3}, "PBEsol against r²SCAN": {"on_each_member's_sign": {"agree": 2, "disagree": 0}, "on_each_pair's_order": {"agree": 1, "disagree": 0}, "mean_difference": -0.105, "mean_absolute_difference_as_percent_of_the_mean_size": 0.0, "mean_absolute_difference_in_changes_between_members_as_percent_of_their_mean_size": 20.8}}}, {"quantity": "shift from free GaMe3's Ga bonded to 3 C, in eV", "methods_and_checks": ["Plane-wave PAW DFT in VASP 6.6.1, as the difference of total energies with and without a core hole, corrected on a surface for the hole's periodic images. Each functional takes the same structure, which r²SCAN+rVV10 in our DFT code relaxed, mostly from a learned potential's proposal. Each element's binding energies are tied to one measured line, so the functionals' agreement on their size shows little, and it's their changes between members that test them. The runs have a frozen core, and on our test molecules r²SCAN's 2p shifts of Al, Si, P and S were on average 6 to 7% larger than all-electron PySCF's, by up to 0.6 eV, and some metals' were off by as large a share or more. A small shift whose initial- and final-state parts nearly cancel can be off by a larger one. A member with unlike atoms of an element gives the sort that its note names. Unless the quantity names an element, that atom can be of another element from one member to the next, as the one that binds comes first. Outside metals each face has its own zero, its vacuum level, so a change of binding energy between faces includes that of their potentials, and spectra wouldn't show it as it stands. Members can differ in their site and coverage, and their own records have the known errors."], "members": [{"member": "bare Ru(0001)", "note": "2p3/2 of Ga in GaMe3, bonded to 3 C, and to 3 Ru of the surface; counted from free GaMe3's Ga bonded to 3 C; its sort is unchecked against measurements", "r²SCAN": -1.91, "RPBE": -1.99, "PBEsol": -1.78}, {"member": "Ru(0001), with a quarter layer of O in hcp hollows (2×2)", "note": "2p3/2 of Ga in GaMe3, bonded to 3 C, and to O of the surface; counted from free GaMe3's Ga bonded to 3 C; its sort is unchecked against measurements", "r²SCAN": -1.99, "RPBE": -2.05, "PBEsol": -1.94}], "agreement": {"margin": 0.1, "all methods": {"on_each_member's_sign": {"agree": 2, "disagree": 0}, "on_each_pair's_order": {"agree": 0, "disagree": 0, "too_close_to_tell": 1}}, "RPBE against r²SCAN": {"on_each_member's_sign": {"agree": 2, "disagree": 0}, "on_each_pair's_order": {"agree": 0, "disagree": 0, "too_close_to_tell": 1}, "mean_difference": -0.07, "mean_absolute_difference_as_percent_of_the_mean_size": 3.6, "mean_absolute_difference_in_changes_between_members_as_percent_of_their_mean_size": null}, "PBEsol against r²SCAN": {"on_each_member's_sign": {"agree": 2, "disagree": 0}, "on_each_pair's_order": {"agree": 0, "disagree": 0, "too_close_to_tell": 1}, "mean_difference": 0.09, "mean_absolute_difference_as_percent_of_the_mean_size": 4.6, "mean_absolute_difference_in_changes_between_members_as_percent_of_their_mean_size": null}}}, {"quantity": "C 1s binding energy from the Fermi level, in eV", "methods_and_checks": ["Plane-wave PAW DFT in VASP 6.6.1, as the difference of total energies with and without a core hole, corrected on a surface for the hole's periodic images. Each functional takes the same structure, which r²SCAN+rVV10 in our DFT code relaxed, mostly from a learned potential's proposal. Each element's binding energies are tied to one measured line, so the functionals' agreement on their size shows little, and it's their changes between members that test them. The runs have a frozen core, and on our test molecules r²SCAN's 2p shifts of Al, Si, P and S were on average 6 to 7% larger than all-electron PySCF's, by up to 0.6 eV, and some metals' were off by as large a share or more. A small shift whose initial- and final-state parts nearly cancel can be off by a larger one. A member with unlike atoms of an element gives the sort that its note names. Unless the quantity names an element, that atom can be of another element from one member to the next, as the one that binds comes first. Outside metals each face has its own zero, its vacuum level, so a change of binding energy between faces includes that of their potentials, and spectra wouldn't show it as it stands. Members can differ in their site and coverage, and their own records have the known errors."], "members": [{"member": "bare Ru(0001)", "note": "1s of C in GaMe3, bonded to 3 H and Ga, and to Ru of the surface; its sort is unchecked against measurements", "r²SCAN": 283.41, "RPBE": 283.45, "PBEsol": 283.47}, {"member": "Ru(0001), with a quarter layer of O in hcp hollows (2×2)", "note": "1s of C in GaMe3, bonded to 3 H and Ga; the mean of 2 at 282.84 and 1 at 282.79 in r²SCAN; its sort is unchecked against measurements", "r²SCAN": 282.82, "RPBE": 282.92, "PBEsol": 282.87}], "agreement": {"margin": 0.1, "all methods": {"on_each_member's_sign": {"agree": 2, "disagree": 0}, "on_each_pair's_order": {"agree": 1, "disagree": 0}}, "RPBE against r²SCAN": {"on_each_member's_sign": {"agree": 2, "disagree": 0}, "on_each_pair's_order": {"agree": 1, "disagree": 0}, "mean_difference": 0.07, "mean_absolute_difference_as_percent_of_the_mean_size": 0.0, "mean_absolute_difference_in_changes_between_members_as_percent_of_their_mean_size": 10.2}, "PBEsol against r²SCAN": {"on_each_member's_sign": {"agree": 2, "disagree": 0}, "on_each_pair's_order": {"agree": 1, "disagree": 0}, "mean_difference": 0.055, "mean_absolute_difference_as_percent_of_the_mean_size": 0.0, "mean_absolute_difference_in_changes_between_members_as_percent_of_their_mean_size": 1.7}}}, {"quantity": "shift from free GaMe3's C bonded to 3 H and Ga, in eV", "methods_and_checks": ["Plane-wave PAW DFT in VASP 6.6.1, as the difference of total energies with and without a core hole, corrected on a surface for the hole's periodic images. Each functional takes the same structure, which r²SCAN+rVV10 in our DFT code relaxed, mostly from a learned potential's proposal. Each element's binding energies are tied to one measured line, so the functionals' agreement on their size shows little, and it's their changes between members that test them. The runs have a frozen core, and on our test molecules r²SCAN's 2p shifts of Al, Si, P and S were on average 6 to 7% larger than all-electron PySCF's, by up to 0.6 eV, and some metals' were off by as large a share or more. A small shift whose initial- and final-state parts nearly cancel can be off by a larger one. A member with unlike atoms of an element gives the sort that its note names. Unless the quantity names an element, that atom can be of another element from one member to the next, as the one that binds comes first. Outside metals each face has its own zero, its vacuum level, so a change of binding energy between faces includes that of their potentials, and spectra wouldn't show it as it stands. Members can differ in their site and coverage, and their own records have the known errors."], "members": [{"member": "bare Ru(0001)", "note": "1s of C in GaMe3, bonded to 3 H and Ga, and to Ru of the surface; counted from free GaMe3's C bonded to 3 H and Ga; its sort is unchecked against measurements", "r²SCAN": -1.12, "RPBE": -1.24, "PBEsol": -1.03}, {"member": "Ru(0001), with a quarter layer of O in hcp hollows (2×2)", "note": "1s of C in GaMe3, bonded to 3 H and Ga; the mean of 2 at -1.52 and 1 at -1.58 in r²SCAN; counted from free GaMe3's C bonded to 3 H and Ga; its sort is unchecked against measurements", "r²SCAN": -1.54, "RPBE": -1.62, "PBEsol": -1.51}], "agreement": {"margin": 0.1, "all methods": {"on_each_member's_sign": {"agree": 2, "disagree": 0}, "on_each_pair's_order": {"agree": 1, "disagree": 0}}, "RPBE against r²SCAN": {"on_each_member's_sign": {"agree": 2, "disagree": 0}, "on_each_pair's_order": {"agree": 1, "disagree": 0}, "mean_difference": -0.1, "mean_absolute_difference_as_percent_of_the_mean_size": 7.5, "mean_absolute_difference_in_changes_between_members_as_percent_of_their_mean_size": 9.5}, "PBEsol against r²SCAN": {"on_each_member's_sign": {"agree": 2, "disagree": 0}, "on_each_pair's_order": {"agree": 1, "disagree": 0}, "mean_difference": 0.06, "mean_absolute_difference_as_percent_of_the_mean_size": 4.5, "mean_absolute_difference_in_changes_between_members_as_percent_of_their_mean_size": 14.3}}}, {"quantity": "shift from the substrate's own line, of a surface atom that the species has changed, in eV", "methods_and_checks": ["Plane-wave PAW DFT in VASP 6.6.1, as the difference of total energies with and without a core hole, corrected on a surface for the hole's periodic images. Each functional takes the same structure, which r²SCAN+rVV10 in our DFT code relaxed, mostly from a learned potential's proposal. Each element's binding energies are tied to one measured line, so the functionals' agreement on their size shows little, and it's their changes between members that test them. The runs have a frozen core, and on our test molecules r²SCAN's 2p shifts of Al, Si, P and S were on average 6 to 7% larger than all-electron PySCF's, by up to 0.6 eV, and some metals' were off by as large a share or more. A small shift whose initial- and final-state parts nearly cancel can be off by a larger one. A member with unlike atoms of an element gives the sort that its note names. Unless the quantity names an element, that atom can be of another element from one member to the next, as the one that binds comes first. Outside metals each face has its own zero, its vacuum level, so a change of binding energy between faces includes that of their potentials, and spectra wouldn't show it as it stands. Members can differ in their site and coverage, and their own records have the known errors."], "members": [{"member": "bare Ru(0001)", "note": "3d5/2 of surface Ru bonded to 9 Ru, and to C and Ga of the species; its sort is unchecked against measurements", "r²SCAN": -0.29, "RPBE": -0.28, "PBEsol": -0.25}, {"member": "Ru(0001), with a quarter layer of O in hcp hollows (2×2)", "note": "3d5/2 of surface Ru bonded to H and 9 Ru; its sort is unchecked against measurements", "r²SCAN": -0.41, "RPBE": -0.38, "PBEsol": -0.35}], "agreement": {"margin": 0.1, "all methods": {"on_each_member's_sign": {"agree": 2, "disagree": 0}, "on_each_pair's_order": {"agree": 0, "disagree": 0, "too_close_to_tell": 1}}, "RPBE against r²SCAN": {"on_each_member's_sign": {"agree": 2, "disagree": 0}, "on_each_pair's_order": {"agree": 0, "disagree": 0, "too_close_to_tell": 1}, "mean_difference": 0.02, "mean_absolute_difference_as_percent_of_the_mean_size": 5.7, "mean_absolute_difference_in_changes_between_members_as_percent_of_their_mean_size": 16.7}, "PBEsol against r²SCAN": {"on_each_member's_sign": {"agree": 2, "disagree": 0}, "on_each_pair's_order": {"agree": 0, "disagree": 0, "too_close_to_tell": 1}, "mean_difference": 0.05, "mean_absolute_difference_as_percent_of_the_mean_size": 14.3, "mean_absolute_difference_in_changes_between_members_as_percent_of_their_mean_size": 16.7}}}]}